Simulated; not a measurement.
{"formula": "InAl7N8", "space_group": "Cm", "property": "a dopant's or impurity's charge states, levels and formation energy", "of": {"defect": "P on In's site"}, "series": ["Guests on In's site in InAl7N8 (Cm)", "P on In's site in different crystals"], "results": {"r²SCAN": {"method": {"name": "r²SCAN supercell at one k-point, searched from several starting structures in PBEsol, corrected for its size, and set against HSE06's band edges, with the energies of the states that are stable or nearly so from a larger supercell of 128 atoms", "program": "VASP 6.6.1 for the supercells and the alignment of the band edges, and our DFT code for the host's permittivities, gap in HSE06 and competing phases, with our own scripts for the search, the relaxations and the size correction", "known_error": "As it's run here, against 16 measured levels of s and p elements on a site (12 in Si or Ge), this method was 0.09 eV off on average, or 7% of the gap (34% at worst), where guessing mid-gap is 31% off. That passed our mark. It gave no value for 2 more. The tests of the method as it's run here weren't blind: the calculation, and our rules for which values count, were refined after results on those cases had been seen, though nothing was fitted to them. Formation energies were checked only for 8 interstitial 3d metals in Si, and were 0.43 eV (16%) from measured ones on average, and mostly too low.", "formation_energies": "They are VASP's, all raised by 0.06 eV, which is our DFT code's difference from it on single points at a charge of +2, each with its own elements. That is because VASP's PAW files here are lighter."}, "values": {"host_band_gap_in_HSE06_eV": 4.53, "stable_charges": [2, 0], "further_charges_may_be_stable": true, "transition_levels": [{"charges": "+2/0", "above_valence_band_eV": 4.02, "below_conduction_band_eV": 0.51}], "formation_energy_with_fermi_level_at_valence_band_top_eV": {"+2": -4.63, "0": 3.4}, "formation_energy_with_fermi_level_in_mid_gap_eV": -0.1, "growth_for_these_energies": {"chemical_potentials_from_elements_at_0_K_eV": {"P": -1.29, "In": 0.0}, "in_equilibrium_with": ["the phases into which the crystal would decompose, in its place", "elemental In", "solid InN from the Materials Project", "solid In₃P₇N₁₂ from our own calculations"]}}, "bader_charges": {"method": "Bader's partition of r²SCAN's density in our DFT code, on VASP's structures and spins, in units of e. They are usually much smaller than formal charges.", "by_the_cell's_charge": {"+2": {"guest": 3.48, "atom_that_it_replaces": 1.54, "nearest_neighbours": [{"element": "N", "count": 4, "mean_charge": -2.36, "in_the_perfect_crystal": -2.27}]}, "0": {"guest": 1.94, "atom_that_it_replaces": 1.54, "nearest_neighbours": [{"element": "N", "count": 3, "mean_charge": -2.33, "in_the_perfect_crystal": -2.26}]}}}, "second_code": {"method": "Our DFT code repeated the stable states in r²SCAN as single points on VASP's structures and spins, with its own PAW files and its own energies of the elements. It then searched each for a lower electronic state, with the spin free and the atoms held. The structures, the band edges, any change in a larger supercell and any hydrogen-like estimate are taken from the first calculation, so those aren't checked.", "levels_above_valence_band": {"(+2/0)": {"VASP_eV": 4.02, "dft_eV": 4.01, "difference_as_percent_of_the_gap": -0.1}}, "formation_energy_from_the_elements_in_mid_gap": {"VASP_eV": -1.45, "dft_eV": -1.39, "difference_as_percent": 4.4}, "search_by_charge": {"+2": "It found no state more than 0.05 eV lower.", "0": "It found no state more than 0.05 eV lower."}}}, "HSE06": {"method": {"name": "HSE06 supercell at one k-point, with the atoms relaxed from where r²SCAN left them after a search in PBEsol, and corrected for its size, with r²SCAN's changes of energy in a larger supercell of 128 atoms", "program": "Our DFT code, after the semilocal runs in VASP 6.6.1, with our own scripts for the search, the relaxations and the size correction", "known_error": "As it's run here, against 18 measured levels of s and p elements on a site (13 in Si or Ge), this method was 0.08 eV off on average, or 9% of the gap (36% at worst), and mostly too high, where guessing mid-gap is 32% off. That passed our mark. The tests of the method as it's run here weren't blind: the calculation, and our rules for which values count, were refined after results on those cases had been seen, though nothing was fitted to them."}, "values": {"host_band_gap_eV": 4.54, "stable_charges": [2, 0], "further_charges_may_be_stable": true, "transition_levels": [{"charges": "+2/0", "above_valence_band_eV": 3.95, "below_conduction_band_eV": 0.59}]}}, "DD-RSH-CAM": {"method": {"name": "DD-RSH-CAM supercell at one k-point, with the atoms relaxed from where r²SCAN left them after a search in PBEsol, and corrected for its size, with r²SCAN's changes of energy in a larger supercell of 128 atoms", "program": "Our DFT code, after the semilocal runs in VASP 6.6.1, with our own scripts for the search, the relaxations and the size correction", "known_error": "As it's run here, against 16 measured levels of s and p elements on a site (13 in Si or Ge), this method was 0.10 eV off on average, or 10% of the gap (42% at worst), and mostly too high, where guessing mid-gap is 31% off. That passed our mark. It gave no value for 2 more. The tests of the method as it's run here weren't blind: the calculation, and our rules for which values count, were refined after results on those cases had been seen, though nothing was fitted to them."}, "values": {"host_band_gap_eV": 5.22, "stable_charges": [2, 0], "further_charges_may_be_stable": true, "transition_levels": [{"charges": "+2/0", "above_valence_band_eV": 4.51, "below_conduction_band_eV": 0.7}]}}}, "agreement": "The functionals r²SCAN, HSE06 and DD-RSH-CAM agree that this defect can turn positive (a donor level), and that it is stable at a charge of +2 and 0. A level counts here however deep it is, and needn't dope the crystal. Further charges may be stable in each. The one level that can be compared is (+2/0): r²SCAN, HSE06 and DD-RSH-CAM put it 89%, 87% and 86% of the way up their gaps, and differ by 3% of the gap. These results aren't independent: the hybrids start from r²SCAN's structures and spins, or from each other's, and try no other charge, and r²SCAN takes HSE06's band edges.", "formation_energy_from_the_elements_in_mid_gap": {"about": "The guest comes from its element at 0 K, and any atom that it replaces returns to its own, so no compound limits their chemical potentials. The Fermi level is in the middle of HSE06's gap, and each method has its own lowest charge there. The elements have r²SCAN's structures and magnetic orders in each method, but for weak moments and moves worth under 0.05 eV, and any change that r²SCAN found in a larger supercell is added in each. Unless it's noted otherwise, the r²SCAN and rev-vdW-DF2 values are VASP's, shifted by our DFT code's difference from it on single points in r²SCAN. The HSE06 value comes from the same code and supercells as its levels, with no dispersion forces. The rev-vdW-DF2 value comes from single points in VASP on r²SCAN's structures and spins, at each charge within 0.5 eV of the lowest in r²SCAN. HSE06's and rev-vdW-DF2's formation energies haven't been checked against measurements.", "r²SCAN": {"program": "VASP, shifted towards our DFT code", "charge": 2, "energy_eV": -1.39}, "HSE06": {"program": "our DFT code", "charge": 2, "energy_eV": -1.49, "by_charge_with_fermi_level_at_valence_band_top_eV": {"+2": -6.03, "0": 1.86}}, "rev-vdW-DF2": {"program": "VASP, shifted towards our DFT code", "charge": 2, "energy_eV": -1.48}, "agreement": {"on_the_sign": "they agree", "spread_eV": 0.1, "spread_as_percent_of_the_mean_size": 7}}, "explaining_quantities": {"about": "These are for the first supercell, and the charges that came out stable, except those whose energy is only an estimate. Each functional relaxes from the last one's structure, and stops once it's predicted to gain under 8 meV more (16 in r²SCAN, after its first step), so distances may be a few hundredths of an Å off its own minimum, or still the last one's. One k-point can split bonds that should be equal, by as much as 6% for a soft centre in a narrow gap, and so a splitting of that size doesn't show a real distortion. A guest's move off its site may be false too. Orbitals are Kohn–Sham ones at the supercell's one k-point, which misses the band edges, and count from that functional's own valence-band top with no correction for the cell's charge, so they aren't transition levels. The nearest atoms needn't all be bonded.", "host_band_edges_on_r²SCAN's_structure_with_the_mean_potentials_aligned": {"r²SCAN": {"valence_band_top_eV": 0.0, "conduction_band_bottom_eV": 3.81}, "HSE06": {"valence_band_top_eV": -0.63, "conduction_band_bottom_eV": 3.9}}, "host_static_permittivity_in_r²SCAN_principal_values": [8.3, 8.3, 9.5], "r²SCAN": {"moments_and_shares": "within VASP's atomic spheres", "nearest_atoms_of_the_replaced_atom_Å": {"N": [2.08, 2.08, 2.09, 2.11]}, "by_charge": {"+2": {"nearest_atoms_Å": {"N": [1.69, 1.69, 1.69, 1.7]}, "guest_off_its_site_Å": 0.02, "largest_move_of_a_host_atom_Å": 0.42, "the_cell's_moment_μB": 0, "highest_filled_orbital": {"eV": -0.2, "percent_on_the_guest": 0}, "lowest_empty_orbital": {"eV": 4.5, "percent_on_the_guest": 1}}, "0": {"nearest_atoms_Å": {"N": [1.77, 1.77, 1.77, 2.84]}, "guest_off_its_site_Å": 0.1, "largest_move_of_a_host_atom_Å": 0.62, "the_cell's_moment_μB": 0, "highest_filled_orbital": {"eV": 1.91, "percent_on_the_guest": 30}, "lowest_empty_orbital": {"eV": 4.65, "percent_on_the_guest": 2}}}}, "HSE06": {"moments_and_shares": "Hirshfeld's and Voronoi's, in our DFT code", "nearest_atoms_of_the_replaced_atom_Å": {"N": [2.08, 2.08, 2.08, 2.11]}, "by_charge": {"+2": {"nearest_atoms_Å": {"N": [1.68, 1.68, 1.69, 1.7]}, "guest_off_its_site_Å": 0.03, "largest_move_of_a_host_atom_Å": 0.42, "the_cell's_moment_μB": 0, "highest_filled_orbital": {"eV": -0.2, "percent_on_the_guest": 0}, "lowest_empty_orbital": {"eV": 5.28, "percent_on_the_guest": 1}}, "0": {"nearest_atoms_Å": {"N": [1.76, 1.76, 1.76, 2.85]}, "guest_off_its_site_Å": 0.13, "largest_move_of_a_host_atom_Å": 0.62, "the_cell's_moment_μB": 0, "highest_filled_orbital": {"eV": 2.03, "percent_on_the_guest": 32}, "lowest_empty_orbital": {"eV": 5.43, "percent_on_the_guest": 2}}}}, "DD-RSH-CAM": {"moments_and_shares": "Hirshfeld's and Voronoi's, in our DFT code", "nearest_atoms_of_the_replaced_atom_Å": {"N": [2.08, 2.08, 2.08, 2.11]}, "by_charge": {"+2": {"nearest_atoms_Å": {"N": [1.68, 1.68, 1.69, 1.69]}, "guest_off_its_site_Å": 0.03, "largest_move_of_a_host_atom_Å": 0.42, "the_cell's_moment_μB": 0, "highest_filled_orbital": {"eV": -0.2, "percent_on_the_guest": 0}, "lowest_empty_orbital": {"eV": 6.06, "percent_on_the_guest": 1}}, "0": {"nearest_atoms_Å": {"N": [1.75, 1.75, 1.76, 2.85]}, "guest_off_its_site_Å": 0.12, "largest_move_of_a_host_atom_Å": 0.63, "the_cell's_moment_μB": 0, "highest_filled_orbital": {"eV": 2.12, "percent_on_the_guest": 33}, "lowest_empty_orbital": {"eV": 6.24, "percent_on_the_guest": 2}}}}}, "structure": {"host": {"relaxed_in": "r²SCAN", "relaxed_by": "our DFT code", "cell": {"a": 10.17, "b": 6.315, "c": 7.464, "beta": 132.77}, "sites": [["In", "2a", 0, 0, 0], ["Al", "2a", 0.0872, 0, 0.6678], ["Al", "2a", 0.5008, 0, 0.0076], ["Al", "2a", 0.5767, 0, 0.6676], ["Al", "4b", 0.2497, 0.2528, 0.5039], ["Al", "4b", 0.3373, 0.2498, 0.1753], ["N", "2a", 0.2086, 0, 0.0022], ["N", "2a", 0.277, 0, 0.6695], ["N", "2a", 0.6919, 0, 0.0059], ["N", "2a", 0.7506, 0, 0.6437], ["N", "4b", 0.0273, 0.2674, 0.1858], ["N", "4b", 0.439, 0.2528, 0.5054]], "starting_structure": "an ordered model of a disordered alloy, made by putting other elements into a structure from the Materials Project or the Crystallography Open Database and relaxing it with the learned potential PET-OMat"}, "defect_in_r²SCAN": {"supercell_vectors_Å": [[-5.07, 6.315, 5.478], [5.07, 6.315, -5.478], [-5.1, 6.315, -5.481]], "the_16_nearest_atoms_from_the_guest_by_charge_Å": {"+2": [["N", -0.55, 1.37, 0.81], ["N", -0.55, -1.37, 0.81], ["N", -0.58, 0.0, -1.59], ["N", 1.7, 0.0, 0.0], ["Al", 2.47, 1.6, 0.95], ["Al", 2.47, -1.61, 0.95], ["Al", 0.0, 1.59, -2.68], ["Al", 0.0, -1.59, -2.68], ["Al", 2.5, 0.0, -1.86], ["Al", -2.57, -1.53, 0.91], ["Al", -2.57, 1.53, 0.91], ["Al", 0.0, 3.14, -0.03], ["Al", 0.0, -3.14, -0.03], ["Al", 0.01, 1.54, 2.75], ["Al", 0.01, -1.54, 2.74], ["Al", -2.63, 0.0, -1.78]], "0": [["N", -0.62, 1.41, 0.86], ["N", -0.62, -1.41, 0.86], ["N", -0.69, 0.0, -1.63], ["N", 2.84, 0.0, -0.01], ["Al", 0.07, -1.55, -2.64], ["Al", 0.07, 1.55, -2.64], ["Al", 0.07, -3.08, 0.02], ["Al", 0.07, 3.08, 0.02], ["Al", 0.08, 1.53, 2.71], ["Al", 0.08, -1.53, 2.71], ["Al", -2.57, -1.52, 0.93], ["Al", -2.57, 1.52, 0.93], ["Al", -2.65, 0.0, -1.76], ["N", -3.23, 0.0, 0.03], ["Al", 2.71, 1.56, 0.94], ["Al", 2.71, -1.56, 0.94]]}}}, "notes": {"on all the methods": ["Charges from +2 to 0 were calculated, in a supercell of 64 atoms whose images lie 9.8 Å apart. There, at one mean-value k-point, away from Γ, VASP relaxed 34 defect structures with PBEsol, and then, with r²SCAN, the best at each charge that the defect held. A relaxation stops, often at its first step in the second functional, once it is predicted to gain under 4 meV more in the first or 8 meV in the second (16 after its first step), and that gain is counted. One that runs out of steps may have up to 50 meV left. The size correction (after Kumagai and Oba) uses a static permittivity of 8.3 to 9.5 by axis. Of the structures in PBEsol, 16 began from random distortions, at charges of +2 and 0. Where PBEsol left other forms near the best there, the lowest few were relaxed in r²SCAN too. Last, five in PBEsol began from the best structure of a nearby charge. That stage found no clearly lower state that is counted. Since the first supercell's size can decide between close structures, one more of them, at a charge of 0, was relaxed in r²SCAN in a larger one too. No clearly lower state came of that.", "No run was made at a negative charge, since the search stops where PBEsol shows no level of the defect's own for more electrons, so such a state isn't ruled out.", "Only the nearest neighbours are listed, so longer bonds may be left out.", "Every value leaves out spin–orbit coupling, which in r²SCAN hardly changes the host's gap.", "The host was relaxed with its symmetry kept. On a coarser k-mesh that both codes took, VASP's gap with the supercell's PAW files differs from our DFT code's in HSE06 by −0.011 eV (−0.2%), and in DD-RSH-CAM by −0.041 eV (−0.8%). The conduction-band bottom is set by our DFT code's gap, so depths below it from VASP's cells would change by as much against VASP's own.", "DD-RSH-CAM's share of exact exchange comes from the electronic permittivity in r²SCAN, and wasn't made self-consistent. Fitted to the screening in the random-phase approximation on r²SCAN's bands, its inverse range is 1.43 Å⁻¹.", "The search can still miss a lower structure. In 91 settled defects of a random sample, twelve further random starting structures at each charge that they held lowered the least energy at some Fermi level by over 0.1 eV in 11, in r²SCAN's first supercell. The median of those falls was 0.4 eV (17% of the gap), and the largest 1.9 eV. Counting unstable charges too, 27 of 424 states fell by over 0.1 eV. This record's values include no such further random structures.", "To scale any error here, 0.1 eV is 2.2% of this crystal's gap in HSE06. The tests and other runs of ours that the methods' notes cite mostly used earlier builds of the programs."], "on r²SCAN": ["Aligned by the mean electrostatic potential, HSE06's valence-band top lies 0.63 eV below r²SCAN's, and its conduction-band bottom 0.09 eV above r²SCAN's, whose gap is 3.81 eV with the supercell's settings. Unless it is said below, a deep level stays put while those edges move, so its depth changes by that edge's shift.", "With r²SCAN, VASP also relaxed the states that are stable or nearly so in a larger supercell, of 128 atoms whose images lie 12.0 Å apart, and corrected them likewise. That changed their energies by +0.07 eV at +2, +0.07 eV at +1, +0.06 eV at +1 with the electron trapped and +0.20 eV at 0. The results include those changes, while the structures and the relaxation that follows a capture are the first cell's. Any other charge takes the change of the nearest one that was repeated without a trapped carrier. Counting from the valence-band top, the first cell alone gave (+2/0) at 3.95 eV.", "The level (+2/0) takes more than one electron at once, but there the charge +1 lies 0.02 eV higher with its electron self-trapped (and its self-interaction taken out), so near that a negative U isn't shown.", "At a charge of +2, it has 4 N at 1.69 Å, where In had 4 N at 2.08 to 2.11 Å. At a charge of 0, it has 3 N at 1.77 Å, where In had 4 N at 2.08 to 2.11 Å (of which 1 N is now 2.84 Å away).", "By these energies the crystal can't form from N₂ at 1000 K and 1 bar (−1.03 eV for N), so, of the growths that its competing phases allow, the one that needs the least of that gas is taken, whether or not it is the best. These energies put the crystal 45 meV per atom above its competing phases of other formulas, so it is taken as level with them, which narrows the chemical potentials' range or fixes them.", "The following capture's numbers are only for information, and aren't settled, since one of its two states is never stable. At a charge of +1 the defect can capture a hole from the valence-band top, which frees 4.04 eV. The atoms then move, by 2.6 amu^½ Å in mass-weighted distance, and give 2.48 eV to phonons, so the emission peaks at 1.55 eV. Of that relaxation, 0.25 eV is the correction for the cell's size, mostly for the ions' polarisation beyond it. The motion and its forces are only those within the cell. By the forces that set off that motion, the phonons' mean energy is 52 meV, and so the Huang–Rhys factor is 48. That makes the band 0.84 eV wide at half its height in the cold, and 0.97 eV at 300 K. The two states' parabolas cross 0.24 eV up, which is the classical barrier to capture without light. Any error in HSE06's gap passes into these energies. This capture is at the level (+2/+1), 4.04 eV above the valence-band top and 0.49 eV below the conduction-band bottom. That isn't among the levels above, since the state at a charge of +1 misses being stable by 0.02 eV where it comes nearest. In that state the electron traps itself. 35% of its orbital is on one P, with 52% in all on four N nearby. The P's 4 bonds to N, of 1.69 Å, lengthen by between 0.04 and 0.65 Å.", "With the Fermi level at the valence-band top, the formation energy is −0.60 eV at a charge of +1. By these runs that charge is never stable.", "With the Fermi level less than 2.32 eV above the valence-band top its energy is below zero, so it would form until it had pushed the Fermi level back.", "HSE06 often makes so wide a gap too narrow, by a few tenths of an eV or, in the widest, by over 2 eV, so levels may lie further from one edge or both than is given, and one just inside the true gap may be missed. The edges' error also passes into the formation energies of charged states, and of those with a shallow or localised carrier.", "The chemical potentials rest on energies at 0 K in r²SCAN, by our DFT code, of the elements, the host and any competing phases, each relaxed within its symmetry and searched for lower magnetic states in small cells. Those phases were picked from lists of known and predicted crystals by earlier calculations and learned potentials' estimates, so one may have been missed. Unmeasured cells that seem to be only the host with a little of the guest weren't counted.", "The potentials depend on a compound of which our lists have no measured structure. If it isn't really so stable, the defect would usually cost less."], "on HSE06": ["Our DFT code then relaxed the perfect cell and four of the defect's structures in HSE06, on the same lattice. The perfect cell's atoms moved by up to 0.01 Å, which gained 0.01 eV, and the defect's structures were given the same moves beforehand. The valence-band top and the gap of 4.54 eV are HSE06's by our DFT code for the crystal's own cell, whose atoms were relaxed likewise, but on a k-mesh and with its symmetry kept. That widened the gap by 0.01 eV.", "At each structure's end our DFT code searched for a lower electronic state, with the net spin free. The atoms were held in that search, so it can miss a state that is lower only once they have moved. For the states that count it found none more than 0.03 eV lower.", "With r²SCAN, VASP also relaxed the states that are stable or nearly so in a larger supercell, of 128 atoms whose images lie 12.0 Å apart, and corrected them likewise. That changed their energies by +0.07 eV at +2, +0.06 eV at +1 and +0.20 eV at 0. HSE06 wasn't run in that cell, and its energies at those charges are given the same changes. Any other charge takes the change of the nearest one that was repeated without a trapped carrier. Where its own electron is spread and not trapped, that state takes the change of the one without it.", "As the Fermi level rises through the gap, the defect's charge goes from +2 to 0. (+2/0) lies 3.95 eV above the valence-band top and 0.59 eV below the conduction-band bottom. It takes more than one electron at once (negative U), and there the charge +1 lies 0.37 eV higher by a hydrogen-like estimate. No negative state was found to be stable in the gap.", "Counting from the valence-band top, the study from r²SCAN's energies, in HSE06's gap of 4.53 eV on r²SCAN's structure, has (+2/0) at 4.02 eV.", "At a charge of +2, it has 4 N at 1.69 Å, where In had 4 N at 2.07 to 2.10 Å. At a charge of 0, it has 3 N at 1.76 Å, where In had 4 N at 2.07 to 2.10 Å (of which 1 N is now 2.85 Å away).", "The defect's own relaxation in HSE06 gained 0.01 eV at +2, 0.00 eV at +1 and 0.00 eV at 0.", "HSE06 often makes so wide a gap too narrow, by a few tenths of an eV or, in the widest, by over 2 eV, so levels may lie further from one edge or both than is given, and one just inside the true gap may be missed."], "on DD-RSH-CAM": ["Our DFT code then relaxed the perfect cell and four of the defect's structures in DD-RSH-CAM, on the same lattice. The perfect cell's atoms moved by up to 0.01 Å, which gained 0.01 eV, and the defect's structures were given the same moves beforehand. The valence-band top and the gap of 5.22 eV are DD-RSH-CAM's by our DFT code for the crystal's own cell, whose atoms were relaxed likewise, but on a k-mesh and with its symmetry kept. That widened the gap by 0.01 eV. DD-RSH-CAM's share of exact exchange falls from 100% at short range to 22% at long range, which is the inverse of the crystal's electronic permittivity, and is half way between at 0.3 Å.", "At each structure's end our DFT code searched for a lower electronic state, with the net spin free. The atoms were held in that search, so it can miss a state that is lower only once they have moved. For the states that count it found none more than 0.03 eV lower.", "With r²SCAN, VASP also relaxed the states that are stable or nearly so in a larger supercell, of 128 atoms whose images lie 12.0 Å apart, and corrected them likewise. That changed their energies by +0.07 eV at +2, +0.06 eV at +1 and +0.20 eV at 0. DD-RSH-CAM wasn't run in that cell, and its energies at those charges are given the same changes. Any other charge takes the change of the nearest one that was repeated without a trapped carrier. Where its own electron is spread and not trapped, that state takes the change of the one without it.", "As the Fermi level rises through the gap, the defect's charge goes from +2 to 0. (+2/0) lies 4.51 eV above the valence-band top and 0.70 eV below the conduction-band bottom. It takes more than one electron at once (negative U), and there the charge +1 lies 0.48 eV higher by a hydrogen-like estimate. No negative state was found to be stable in the gap.", "Counting from the valence-band top, the study from r²SCAN's energies, in HSE06's gap of 4.5 eV, has (+2/0) at 4.02 eV. That puts (+2/0) 0.51 eV below HSE06's conduction-band bottom.", "At a charge of +2, it has 4 N at 1.68 Å, where In had 4 N at 2.07 to 2.11 Å. At a charge of 0, it has 3 N at 1.76 Å, where In had 4 N at 2.07 to 2.11 Å (of which 1 N is now 2.85 Å away).", "The defect's own relaxation in DD-RSH-CAM gained 0.00 eV at +2, 0.02 eV at +1 and 0.01 eV at 0."]}, "run_times": ["HSE06 single point, with a search for lower states, in our DFT code (64 atoms): 89 s on 8 vCPUs (AMD EPYC).", "HSE06 relaxation, with a search for lower states, in our DFT code, 5 runs (64 atoms): 68 to 419 s each on 8 vCPUs (AMD EPYC, Intel Xeon).", "HSE06 band edges of the host in our DFT code (16 atoms): 20 s on 16 vCPUs (AMD EPYC).", "HSE06 relaxation of the host's own cell in our DFT code (16 atoms): 82 s on 8 vCPUs (Intel Xeon).", "HSE06 band edges of the host in our DFT code (16 atoms): 69 s on 8 vCPUs (Intel Xeon).", "DD-RSH-CAM single point, with a search for lower states, in our DFT code (64 atoms): 201 s on 8 vCPUs (AMD EPYC).", "DD-RSH-CAM relaxation, with a search for lower states, in our DFT code, 5 runs (64 atoms): 85 to 477 s each on 8 vCPUs (AMD EPYC, Intel Xeon).", "DD-RSH-CAM band edges of the host in our DFT code (16 atoms): 29 s on 16 vCPUs (AMD EPYC).", "DD-RSH-CAM relaxation of the host's own cell in our DFT code (16 atoms): 123 s on 8 vCPUs (Intel Xeon).", "DD-RSH-CAM band edges of the host in our DFT code (16 atoms): 55 s on 8 vCPUs (Intel Xeon).", "HSE06 single point of a reference in our DFT code, 2 runs (1 to 4 atoms): 24 to 54 s each on 8 vCPUs (AMD EPYC, Intel Xeon).", "r²SCAN single point, with a search for lower states, in our DFT code, 3 runs (64 atoms): 17 to 50 s each on 8 vCPUs (AMD EPYC, Intel Xeon).", "r²SCAN single point of a reference in our DFT code, 2 runs (1 to 4 atoms): 4 to 5 s each on 8 vCPUs (AMD EPYC)."]}